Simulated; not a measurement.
{"formula": "ScZr2InN", "space_group": "P4/mmm", "property": "electric field gradients and quadrupole couplings", "method": {"name": "r²SCAN", "program": "dft", "known_error": "In our tests on 74 crystals, 83 quadrupole couplings of various elements lay typically 10% from the measured ones, and within 25% four times in five, though small ones can be far off."}, "notes": ["The gradients are for atoms at rest. Vzz is the tensor's principal value of largest size. A coupling is the size of eQVzz/h, for the isotope's tabulated quadrupole moment Q (Stone, IAEA, INDC(NDS)-0833, 2021).", "Spin–orbit coupling is left out, which can move the gradients at and beside In. In our tests it moved some heavy elements' by next to nothing, and Bi's in Bi₂Se₃ by over half."], "caution": "Some of these results are doubtful; see the notes after them.", "values": {"sites": {"Sc": {"Vzz_1e21_V_per_m2": -6.34, "asymmetry": 0.0, "isotope": "45Sc", "quadrupole_coupling_size_MHz": 33.7, "highest_NQR_line_MHz": 7.23}, "Zr": {"Vzz_1e21_V_per_m2": -16.4, "asymmetry": 0.4, "isotope": "91Zr", "quadrupole_coupling_size_MHz": 69.9, "highest_NQR_line_MHz": 20.4}, "In": {"Vzz_1e21_V_per_m2": -1.5, "asymmetry": 0.0, "Vzz_axis": "along c", "isotope": "115In", "quadrupole_coupling_size_MHz": 28.1, "highest_NQR_line_MHz": 4.68}, "N": {"Vzz_1e21_V_per_m2": 1.0, "asymmetry": 0.0, "isotope": "14N", "quadrupole_coupling_size_MHz": 0.494, "highest_NQR_line_MHz": 0.37}}}, "structure": {"cell": {"a": 4.501, "c": 4.458}, "sites": [["Sc", "1a", 0, 0, 0], ["Zr", "2e", 0, 0.5, 0.5], ["In", "1c", 0.5, 0.5, 0], ["N", "1b", 0, 0, 0.5]], "relaxed_in": "r²SCAN", "starting_structure": "a calculated one from the Alexandria database"}, "ground_state": {"method": "r²SCAN", "program": "dft", "energy_above_hull_meV_per_atom": 63, "magnetic_order": "none"}, "notes_on_the_results": {"notes": ["By Löwdin's projections, In's p orbital along the axis of Vzz holds 0.90 electrons, and the two across it 0.92 each on average. These counts move charge from anions to cations, so they compare only between sites with like neighbours, and to about 0.03 electron. In our tests an imbalance of under 0.2 electron followed the gradient poorly.", "At Sc, Zr and N, a coarser mesh of k-points may change the gradient by up to a quarter, or by 0.04 × 10²¹ V/m² where it is small."]}, "run_times": {"this_property": ["r²SCAN single point with electric field gradients, 2 runs (5 atoms): 12 s (2,016 k-points) and 28 s (4,212 k-points) on 4 vCPUs (AMD EPYC).", "r²SCAN single point (5 atoms, 972 k-points): 7 s on 4 vCPUs (AMD EPYC).", "Together these used 3.1 vCPU-minutes."]}}